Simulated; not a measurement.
{"what": "Modifying a surface, as before an etch: added O, on bare GaAs(110)", "coverage": "18 O atoms in the cell, which is 13.3 per nm², or 3 for each (1×1) cell of the unreconstructed face", "series": "The coverage changes, through 1, 3, 6, 12, 18, 24 and 36 in the cell.", "method": "Plane-wave PAW DFT in our DFT code, with a smooth cutoff centred on 570 eV, a Γ-centred 3×3 mesh, a dipole correction, and Gaussian smearing of 0.02 eV, extrapolated to zero. Slabs and gases were relaxed in r²SCAN+rVV10. RPBE, rev-vdW-DF2 and HSE06 are single points on the r²SCAN+rVV10 structures and lattice, and of those only rev-vdW-DF2 has dispersion. The cell keeps the untreated lattice, so a modified layer can be strained. Energies have no zero-point, thermal or spin–orbit terms, and none is a barrier. Each slab's energy had a search for lower electronic states, spin-polarised ones included (a lighter one in HSE06). Each gas is the lowest of a few shapes, in each functional's own lowest spin, which needn't be the measured ground state.", "starting_surface": "Ga₃₀As₃₀, over 135.3 Å². The slab was cut from the bulk crystal, with 5 atomic layers and a bare, relaxed back. The lowest 2 are held.", "search": "Basin hopping with short anneals, on the learned potentials PET-MAD-XS and PET-MAD-S (1.6), which have no spin, tried 19,752 structures, with the added atoms on the surface, in its bonds and beneath it. From the lowest, 200 more were tried on another learned potential. The lowest structures on like materials and at a neighbouring coverage (after a further search) were also tried here, first on a learned potential. The surface's own atoms could move, but none was added or lost. A structure didn't count if a molecule had come off, if two like added atoms had bonded, if one lay among the held atoms, or if it stood over 6 Å above the starting top. DFT calculated 17 of them and relaxed 5, with PET-MAD-S choosing the optimiser's steps. The lowest in this cell needn't be the real surface's form, nor one that it can reach.", "known_errors": "This kind's check against measurements passed for structures, and missed for energies and levels. In r²SCAN+rVV10, 25 bond lengths of adatoms on metals, Si and Ge were off by a mean 1.3% (0.03 Å), and the commonest site was right in all 30 layers, though for I on Ni(100) the lowest structure was a rebuilt one, and not the measured overlayer. It overbound H, O, Cl and I on metals by a mean 12% of the bond to the free atom (0.41 eV in 14 cases, against a mark of 8%), and by 28% in the four with a halogen. On those 14, rev-vdW-DF2 erred by 12% and RPBE by 5%. They take the lowest calculated coverage, which can be below the measured one. In r²SCAN+rVV10, eight changes of a work function, ionisation energy or electron affinity were off by a mean 38% (0.51 eV, against a mark of 25%), and 11 of 12 measured signs were right. The largest error was 87% (2.6 eV), for O on diamond, where the search found a rebuilt layer that the real surface needn't have. No binding energy was checked on a semiconductor. Against nine measured enthalpies of reactions among main-group gases, the bare electronic energies were off by a mean 2% (0.16 eV) in r²SCAN+rVV10, 8% in RPBE, 5% in rev-vdW-DF2 and 2% in HSE06. Against four of tungsten's fluorides, which also lack spin–orbit coupling, r²SCAN+rVV10 overbound by a mean 7% (0.9 eV). Removal energies haven't been checked against measurements, and aren't etch rates. They can jump by several eV between coverages, with how well the hole heals. Of about 1,600 whose remaining atoms another calculation also reached, a fifth were over 10% lower with the rest in its lowest known form. RPBE's removal energies can be far below the others'. In one test each on Si, TiN and HfO₂, relaxing the slabs in RPBE at its own volume raised them by 1, 5 and 19% (up to 0.65 eV), which closed under a fifth of that difference. A second search, twice as hard and from another seed, ended over 0.05 eV a cell above or below the first in 3 of 78 plain overlayers, and in 33 of 76 rebuilt layers. Those 33 differed by a median 3% of the mean reaction energy (0.04 eV), and four by over 10%. On the same structures and one k-point, VASP differed from our DFT code by a mean 0.7% in both 173 reaction energies (0.01 eV) and 100 removal energies (0.03 eV). Lower structures can still have been missed. A rebuilt layer's shift of levels depends on the structure that its search ended in, which all the methods share. In 76 such layers a second search moved it by a mean 22% (0.24 eV) in r²SCAN+rVV10, and by up to 2 eV, with a change of sign. It moved 78 plain overlayers' shifts by a mean 4%, and seven of those by 0.05 to 0.5 eV.", "lowest_structure_in_r²SCAN+rVV10": "Back bonds broken in the cell: 18. Added atoms that lie beneath a neighbour: 6. Atoms other than H, N, O, S and halogens that lie over 1.2 Å from the starting places that they best match: 1 As (up to 1.5 Å) and 3 Ga (up to 1.6 Å).", "reaction_energies_eV (negative is downhill)": [{"reaction": "1/2 O₂(g) → O(surface)", "mean_from_the_starting_surface": {"r²SCAN+rVV10": -2.56, "RPBE": -2.07, "rev-vdW-DF2": -2.45, "HSE06": -2.36}, "methods_on_its_sign": "they agree", "mean_from_12_to_18_in_the_cell": {"r²SCAN+rVV10": -2.49, "RPBE": -1.99, "rev-vdW-DF2": -2.4, "HSE06": -2.29}}, {"reaction": "O(g) → O(surface)", "mean_from_the_starting_surface": {"r²SCAN+rVV10": -5.39, "RPBE": -4.97, "rev-vdW-DF2": -5.53, "HSE06": -5.07}, "methods_on_its_sign": "they agree"}, {"reaction": "H₂O(g) → O(surface) + H₂(g)", "mean_from_the_starting_surface": {"r²SCAN+rVV10": -0.07, "RPBE": 0.29, "rev-vdW-DF2": -0.03, "HSE06": 0.26}, "methods_on_its_sign": "they disagree"}], "taking_off_an_atom": {"about": "The energy to take one atom of the surface into the gas, alone or with ligands from within 5 Å. PET-MAD-S ranked up to 12 unlike atoms that have enough within that reach, mostly with only their own and the nearest others, and DFT relaxed what the easiest of those left behind. That had no further search, so each value is an upper bound on its reaction's energy in this cell. A lone atom was taken from a modified site. Bonds and moves are net changes, since a like atom can drop into the hole. Only these products were tried.", "from_this_surface": [{"leaves_as": "Ga(g)", "its_unpaired_electrons_in_r²SCAN+rVV10": 1, "energy_eV": {"r²SCAN+rVV10": 6.06, "RPBE": 4.73, "rev-vdW-DF2": 5.29, "HSE06": 5.91}, "methods_on_the_sign": "they agree", "bonds_cut": {"As–Ga": 1, "Ga–O": 3}, "net_bonds_gained_by_the_rest": {"As–O": 1}, "atoms_tried": 12, "largest_move_of_the_rest_Å": 1.84, "doubts": ["Some of these results are doubtful; see the notes after them."], "notes_on_the_results": {"doubts": ["It has little or no gap in r²SCAN+rVV10, and the mesh was chosen for a slab with one."]}}, {"leaves_as": "GaO(g)", "its_unpaired_electrons_in_r²SCAN+rVV10": 1, "energy_eV": {"r²SCAN+rVV10": 5.53, "RPBE": 4.06, "rev-vdW-DF2": 4.69, "HSE06": 5.42}, "methods_on_the_sign": "they agree", "bonds_cut": {"As–Ga": 1, "Ga–O": 2, "As–O": 1}, "net_bonds_gained_by_the_rest": {"As–O": 3}, "its_ligands": "It had 1 of its 1 ligand already.", "atoms_tried": 12, "largest_move_of_the_rest_Å": 0.8, "doubts": ["Some of these results are doubtful; see the notes after them."], "notes_on_the_results": {"doubts": ["It has little or no gap in r²SCAN+rVV10, and the mesh was chosen for a slab with one."]}}, {"leaves_as": "AsO(g)", "its_unpaired_electrons_in_r²SCAN+rVV10": 1, "energy_eV": {"r²SCAN+rVV10": 4.93, "RPBE": 3.37, "rev-vdW-DF2": 4.36, "HSE06": 4.77}, "methods_on_the_sign": "they agree", "bonds_cut": {"As–O": 2, "Ga–O": 1}, "net_bonds_gained_by_the_rest": {"Ga–O": 3, "As–O": -1}, "its_ligands": "It had 1 of its 1 ligand already.", "atoms_tried": 10, "largest_move_of_the_rest_Å": 1.47, "doubts": ["Some of these results are doubtful; see the notes after them."], "notes_on_the_results": {"doubts": ["It has little or no gap in r²SCAN+rVV10, and the mesh was chosen for a slab with one."]}}], "from_the_starting_surface": [{"leaves_as": "Ga(g)", "its_unpaired_electrons_in_r²SCAN+rVV10": 1, "energy_eV": {"r²SCAN+rVV10": 5.01, "RPBE": 3.89, "rev-vdW-DF2": 4.36, "HSE06": 4.7}, "methods_on_the_sign": "they agree", "bonds_cut": {"As–Ga": 3}, "net_bonds_gained_by_the_rest": {"As–As": 1}, "atoms_tried": 2, "largest_move_of_the_rest_Å": 1.27}]}, "the_modified_layer": {"about": "All in r²SCAN+rVV10, as means over each group. For the surface's own atoms, two numbers are the values before and after the modification. Bonds are judged by distance. A back bond joins two of the starting surface's atoms, other than H and terminal groups, and counts as broken once it's 25% longer or another atom has gone into it. ICOHP (more negative for a stronger covalent bond, and not a bond energy) and the bond order ICOBI come from our DFT code's own, still provisional projection, and compare only between bonds of the same elements. Bader's charges are left out where their basins are in doubt. Löwdin's depend on the projection, and show only trends.", "added_atoms": [{"atoms": "8 O, bonded to 1 As and 1 Ga", "height_over_those_Å": 0.43, "Bader_charge_e": -1.26, "Löwdin_charge_e": -0.73, "O–Ga": {"length_Å": 1.825, "range_Å": [1.79, 1.89], "ICOHP_eV": -6.58, "ICOBI": 0.7}, "O–As": {"length_Å": 1.752, "range_Å": [1.72, 1.78], "ICOHP_eV": -7.76, "ICOBI": 0.89}}, {"atoms": "4 O, bonded to 1 As and 2 Ga, with at least one of those over 0.6 Å above it", "height_over_those_Å": -0.15, "Bader_charge_e": -1.27, "Löwdin_charge_e": -0.69, "O–Ga": {"length_Å": 1.938, "range_Å": [1.89, 2.04], "ICOHP_eV": -5.06, "ICOBI": 0.56}, "O–As": {"length_Å": 1.938, "range_Å": [1.89, 1.97], "ICOHP_eV": -4.71, "ICOBI": 0.61}}, {"atoms": "2 O, bonded to 2 As and 1 Ga", "height_over_those_Å": 0.14, "Bader_charge_e": -1.24, "Löwdin_charge_e": -0.69, "O–Ga": {"length_Å": 1.895, "ICOHP_eV": -5.35, "ICOBI": 0.53}, "O–As": {"length_Å": 1.941, "range_Å": [1.83, 2.11], "ICOHP_eV": -4.82, "ICOBI": 0.59}}, {"atoms": "2 O, bonded to 1 As and 1 Ga, with at least one of those over 0.6 Å above it", "height_over_those_Å": -0.17, "Bader_charge_e": -1.27, "Löwdin_charge_e": -0.73, "O–As": {"length_Å": 1.76, "range_Å": [1.73, 1.79], "ICOHP_eV": -7.5, "ICOBI": 0.88}, "O–Ga": {"length_Å": 1.834, "ICOHP_eV": -6.46, "ICOBI": 0.71}}, {"atoms": "1 O, bonded to 1 As and 2 Ga", "height_over_those_Å": 0.34, "Bader_charge_e": -1.26, "Löwdin_charge_e": -0.7, "O–Ga": {"length_Å": 1.935, "range_Å": [1.91, 1.96], "ICOHP_eV": -5.07, "ICOBI": 0.54}, "O–As": {"length_Å": 1.929, "ICOHP_eV": -4.74, "ICOBI": 0.62}}, {"atoms": "1 O, bonded to 2 Ga", "height_over_those_Å": 0.6, "Bader_charge_e": -1.28, "Löwdin_charge_e": -0.76, "O–Ga": {"length_Å": 1.817, "ICOHP_eV": -6.6, "ICOBI": 0.72}}], "lowest_and_highest_added_atom_over_the_starting_top_Å": [-1.03, 1.1], "mean_distance_to_the_nearest_like_added_atom_Å": {"O": 2.57}, "the_surface's_atoms": [{"atoms": "5 As, bonded to 3 O of the added atoms", "rise_Å": 0.94, "Bader_charge_e": [-0.63, 1.82], "change_of_Löwdin_charge_e": 1.44, "back_bonds_an_atom": {"before": 3.0, "kept": 0.0, "broken": 3.0}}, {"atoms": "1 As, bonded to 4 O of the added atoms", "rise_Å": 1.02, "Bader_charge_e": [-0.63, 1.79], "change_of_Löwdin_charge_e": 1.43, "back_bonds_an_atom": {"before": 3.0, "kept": 0.0, "broken": 3.0}}, {"atoms": "6 Ga, bonded to 1 O of the added atoms", "rise_Å": -0.09, "Bader_charge_e": [0.73, 1.09], "change_of_Löwdin_charge_e": 0.31, "back_bonds_an_atom": {"before": 4.0, "kept": 3.0, "broken": 1.0}, "kept_back_bonds": {"to": "As", "length_Å": [2.46, 2.448], "ICOHP_eV": [-4.89, -5.0], "ICOBI": [0.786, 0.793]}}, {"atoms": "6 Ga, bonded to 3 O of the added atoms", "rise_Å": 0.48, "Bader_charge_e": [0.68, 1.67], "change_of_Löwdin_charge_e": 0.62, "back_bonds_an_atom": {"before": 3.0, "kept": 1.0, "broken": 2.0}, "kept_back_bonds": {"to": "As", "length_Å": [2.413, 2.415], "ICOHP_eV": [-5.25, -5.22], "ICOBI": [0.842, 0.768]}}], "broken_back_bonds_in_the_cell": 18}, "levels_eV": {"about": "The edges are the highest filled and lowest empty levels on the mesh, from the vacuum over the top face. The whole slab's are often states of its untreated back, so the upper half's take only levels with a third or more of their weight above about the starting slab's middle, and can jump by 1 eV or more as a level crosses that share. They are a thin slab's, which may be surface states, and aren't the bulk's ionisation energy or electron affinity.", "edges": {"r²SCAN+rVV10": {"before": {"whole_slab": [-5.17, -4.08], "upper_half": [-5.17, -4.08]}, "after": {"whole_slab": [-5.64, -4.29], "upper_half": [-6.14, -3.96]}}, "HSE06": {"before": {"whole_slab": [-5.33, -3.91], "upper_half": [-5.33, -3.91]}, "after": {"whole_slab": [-5.83, -4.13], "upper_half": [-6.41, -3.41]}}}, "rise_of_the_vacuum_level_over_the_held_atoms'_potential": {"r²SCAN+rVV10": 0.39, "RPBE": 0.37, "rev-vdW-DF2": 0.39, "HSE06": 0.43}}, "other_structures": {"others_that_r²SCAN+rVV10_relaxed_to_within_0.01_to_0.2_eV_a_cell": 0}, "structure": {"about": "Relaxed in r²SCAN+rVV10, in Cartesian Å, and without its 36 deepest atoms.", "cell": [[11.98, 0.0, 0.0], [0.0, 11.295, 0.0], [0.0, 0.0, 28.0]], "added": ["O 8.74 6.00 11.56", "O 11.43 5.92 11.44", "O 3.38 0.53 11.43", "O 7.74 0.72 11.39", "O 0.62 0.39 11.39", "O 7.85 8.68 11.34", "O 3.39 6.11 11.29", "O 3.30 8.76 11.12", "O 8.11 3.04 11.11", "O 9.85 10.90 11.04", "O 6.06 4.68 10.98", "O 5.78 9.97 10.95", "O 5.81 7.37 9.84", "O 10.24 1.68 9.78", "O 1.48 7.28 9.68", "O 6.04 1.82 9.67", "O 10.36 7.24 9.59", "O 1.84 1.55 9.43"], "others": ["As 10.08 7.07 11.52", "As 6.15 8.31 11.50", "As 9.44 1.44 11.48", "As 2.29 7.43 11.48", "As 6.48 2.23 11.29", "As 1.95 1.55 11.22", "Ga 8.03 10.35 10.56", "Ga 7.82 4.84 10.55", "Ga 3.98 10.39 10.55", "Ga 4.79 5.72 10.20", "Ga 11.42 0.04 10.06", "Ga 11.95 6.12 9.71", "As 4.09 4.33 8.28", "Ga 10.05 2.83 8.27", "As 7.92 9.77 8.24", "Ga 1.89 8.46 8.23", "Ga 2.10 2.89 8.23", "As 8.08 4.25 8.22", "Ga 5.88 8.40 8.21", "As 3.90 9.83 8.21", "As 0.06 4.27 8.21", "As 11.88 9.92 8.19", "Ga 9.95 8.42 8.17", "Ga 6.05 2.88 8.15"]}, "beyond_DFT": {"method": "The RPA is exact exchange and the random-phase approximation's correlation on PBEsol's orbitals, in our DFT code, as single points without spin on the r²SCAN+rVV10 structures, and rSE adds renormalised single excitations. The slabs have one shifted k-point, or 2×2 where that needed a large correction, and 10 Å or more of vacuum, and the response a cutoff of 200 eV, with our DFT code's own corrections for the mesh and that cutoff. A 2×2 mesh moved three such energies by at most 2%, and six with large corrections by 1 to 22% (about 0.02 eV at most). 400 eV moved three on Si(100) by about 1%. These values haven't been checked against measurements.", "k_mesh": "1×1", "reaction": "H₂O(g) → O(surface) + H₂(g)", "mean_from_the_starting_surface_eV": {"RPA": -0.05, "RPA+rSE": -0.39}}, "run_times": ["r²SCAN+rVV10 relaxation of the starting surface in our DFT code, with other functionals' single points (60 atoms): 781 s on 16 vCPUs (AMD EPYC).", "r²SCAN+rVV10 relaxations of a gas in our DFT code, with other functionals' single points, 7 runs (1 to 3 atoms): 29 to 1,024 s each on 8 vCPUs (AMD EPYC, Intel Xeon).", "relaxations with the treatment undone, on the learned potential PET-MAD-S (1.6): 18 s on 16 vCPUs (AMD EPYC).", "r²SCAN+rVV10 relaxations of the surfaces that products leave behind, in our DFT code, with other functionals' single points (59 atoms): 2,454 s on 16 vCPUs (AMD EPYC).", "HSE06 single points in our DFT code, from r²SCAN+rVV10's states (60 atoms): 89 s on one H200.", "basin hopping on the learned potentials PET-MAD-XS and PET-MAD-S (1.6), 3 runs (78 atoms): 2,243 to 3,192 s each on 16 vCPUs (AMD EPYC, Intel Xeon).", "random changes to structures, with no calculation: 6 s on 4 vCPUs (Intel Xeon).", "relaxations with a learned potential, and not DFT, 3 runs (78 atoms): 1 to 24 s each on one shared H100.", "r²SCAN+rVV10 relaxations of a coverage's candidates in our DFT code, with other functionals' single points (78 atoms): 10,069 s on 16 vCPUs (Intel Xeon Platinum 8259CL).", "r²SCAN+rVV10 relaxations of the surfaces that products leave behind, in our DFT code, with other functionals' single points (77 atoms): 11,338 s on 32 vCPUs (Intel Xeon).", "HSE06 single points in our DFT code, from r²SCAN+rVV10's states (76 atoms): 214 s on one H100.", "the RPA on PBEsol's orbitals, in our DFT code, 4 runs (2 to 78 atoms): 11 to 54 s each on one H100."]}